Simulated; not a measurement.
{"formula": "MoN", "space_group": "Pnma", "property": "electron–phonon coupling and superconductivity", "method": {"name": "An attempt at harmonic phonons and their coupling to the electrons by linear response in r²SCAN, without spin–orbit coupling", "program": "dft", "known_error": "In our tests, several metals that have been made had an imaginary phonon in PBEsol, and of the 48 that didn't, three had one in r²SCAN."}, "notes": ["The remaining notes are on the crystal's structure and ground state.", "A measured crystal that otherwise matches it is reported with a distortion to a lower symmetry, which the calculated one lacks."], "structure": {"cell": {"a": 5.617, "b": 2.854, "c": 5.018}, "sites": [["Mo", "4c", 0.0022, 0.25, 0.2221], ["N", "4c", 0.2333, 0.25, 0.582]], "relaxed_in": "r²SCAN", "starting_structure": "a guess, made by putting other elements into a known structure and scaling its cell"}, "values": {"electron_phonon_coupling_lambda": null, "superconducting_temperature_K": null}, "measured": ["The measured superconducting critical temperature is 13.8 K, by magnetic susceptibility, on a powder, for the crystal whose published structure has space group P6_3mc (Wang et al., Scientific Reports, 2015)."], "ground_state": {"method": "r²SCAN", "program": "dft", "energy_above_hull_meV_per_atom": 30, "magnetic_order": "none"}, "notes_on_the_results": {"notes": ["No value is given. In r²SCAN it has an imaginary harmonic phonon, of 14.4i meV at q = (0, 0.5, 0.5) in the reciprocal axes of the cell that is given. The crystal may distort, or be held by its atoms' own motion, or the functional may be wrong. Over the two modes of that frequency, Mo has 75% of the atoms' mean square displacement and N 25%. That displacement is 75% along b and 25% along a. Of the mean square motion between Mo and its nearest neighbours (N), 9% is along the bonds and the rest across them."]}, "run_times": {"this_property": ["r²SCAN single point, 2 runs (8 atoms): 5 s (108 k-points) and 13 s (1,008 k-points) on 4 vCPUs (AMD EPYC).", "r²SCAN relaxation (8 atoms, 480 k-points, 6 steps): 7 s on 16 vCPUs (AMD EPYC).", "r²SCAN DFPT electron–phonon coupling with its ground state, Boltzmann resistivity and Eliashberg equations, stopped early after an imaginary phonon (8 atoms, 432 k-points, 16-point q-mesh): 61 s on 60 vCPUs (AMD EPYC).", "Together these used 64 vCPU-minutes."]}}